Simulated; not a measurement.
{"film": "amorphous InGaZnO₄ of low density (5.53 g/cm³)", "defect": "a proton", "series": "Protons in whole cells of amorphous In–Ga–Zn oxides, from film to film", "method": "Plane-wave PAW DFT in our DFT code, at the one k-point (¼, ¼, ¼) and at the film's own fixed lattice. r²SCAN found the structures, with the middle of a smooth cutoff at 330 eV in the searches and then at 540 eV. HSE06, DD-PBE0 and HISS are single points at those structures, at 510 eV. DD-PBE0 has 1/ε∞ = 0.292 of exact exchange, by the film's calculated ε∞, and HISS is a double range-separated hybrid. An even number of electrons was relaxed without spin, and then tested for a lower magnetic state in r²SCAN, but not in the hybrids. \"HSE06, relaxed\" has each structure converged again in HSE06. The search alone was at the k-point (½, ½, ½). A site is named by the metals about its O in the perfect film. The proton was relaxed from three starts on every O, and from more on the lower ones, with no anneal of the film. The hydride was relaxed in holes throughout the cell, and again about the lowest. A minimum or a hop wasn't kept if its atoms that move over 0.5 Å are 20 or more, and form a chain across the cell, and so join their own images. A glass can relax for good when it's disturbed. So at low or limiting minima the defect was undone and the film relaxed, and any gain of over 0.05 eV was added back there, and at each minimum that is nearer to that film than to the first. That test can miss a gain, so a low site may still owe some of its depth to one. It can also find a gain that a form hadn't taken, which puts that form too high. At −1, H was also searched throughout the cell as a hydroxyl beside two electrons that metals trap, mostly by drawing two metals together as the O between them made way. That search was at (¼, ¼, ¼), and passed over any form whose undoing left the glass itself lower. Each such form has its own correction for images. It had no hops, so how fast it arises is unknown. The table's energies are r²SCAN single points at 540 eV on the search's structures. An O's lowest minimum may also be one that the search for hops came upon, and the low sites were searched hardest. The cell's lowest were relaxed again at 540 eV. A linear fit of ours, of the hybrids' energies to interatomic distances, then picked any further minima of charge +1 that a hybrid might put under the lowest, and up to three of those were converged too. One was passed over if it lay in another relaxed film, or if its own or a neighbour's undoing showed a gain in r²SCAN, or by that fit one of over half its depth in a hybrid. No value is the fit's. A formation energy has the Fermi level at the same method's conduction edge, with the atoms at rest, counts O from ½O₂ and H from ½H₂, and has Kumagai and Oba's correction for a charge's images, as the mean over the cell's converged structures at that charge. The level is the Fermi level at which the lowest forms that were found at the two charges tie, wherever they lie in the cell. It's counted from that edge, so one in the gap is negative. Lengths, charges and harmonic wavenumbers are r²SCAN's. In, Ga and Zn count as bonded to O within 2.65, 2.35 and 2.5 Å, and to H within 2.45, 2.2 and 2.25. A bond to O is broken or made if it passes that by 0.15 Å on both sides.", "film's_making": "The film is modelled by 8 cubic, periodic and stoichiometric cells of 168 atoms, with no surface and no hydrogen of their own. A learned potential cooled each from a melt, at 10 K/ps from 1,900 to 700 K, in a swollen box that it then released, which left it less dense, with wider voids. r²SCAN relaxed the cells to zero pressure, though a cube keeps a shear stress of about 1 GPa, and aged them: it put a vacancy (neutral, and +2) or a proton at each O, or a hydride beside each metal atom, relaxed, undid that and relaxed again, and kept any form that was over 0.04 eV lower with no O–O or metal–metal bond. A wider search can still find lower ones. A sputtered or ALD film isn't made so, and its structure may differ.", "known_errors": "In six cells of different compositions, r²SCAN's search for the proton went on with more starts at every O and about 70% more hops, which lowered the lowest site in one, by 0.06 eV. An anneal by a learned potential, of 32 ps at up to 900 K, then led to a deeper site in two, by 0.12 and 0.18 eV (9 and 15% of the long-range barrier), or in all six, by up to 0.5, if changes that span the cell count. None of those cells was of lowered density. Some of a site's depth in a hybrid may be a gain of the film's that r²SCAN lacks. The remaining tests were of defects at single sites in such films. Forms in five compositions were relaxed again in cells eight times as large, in r²SCAN at the lower cutoff and with no new search. Some bare vacancies then gave their electrons to the band, and fell by 0.4 to 1.5 eV (30% of r²SCAN's gap or more), so the small cell can hold forms that a film wouldn't. They were all three neutral ones whose filled level lay within 0.3 eV of the conduction edge, three of 13 from there to 0.7, and seven of nine at +1 within 0.6, but none of 13 deeper forms. With electrons kept at the defect, 39 levels moved by 0.05 eV (root mean square; 4% of that gap), and 81 formation energies by 0.06, but 20 others, in which more than five atoms move over 0.5 Å, by 0.18 (15%). At the same structures, 16 r²SCAN levels differed in VASP by 0.04 eV, and 40 formation energies by 0.07 (root mean squares; 3 and 5% of the gap). From each method's conduction edge, 29 levels lay on average 0.57 eV higher in r²SCAN than in the RPA with G₀W₀'s edge, and 0.40 higher in HSE06 (19 and 14% of G₀W₀'s gap). DD-PBE0's and HISS's differed from the RPA's by 2 and 5% of it (root mean squares), though their gaps are 17% wider. Those tests were made before the hydroxyl was searched at −1. With about twice the starts its energy stayed within 0.05 eV at 17 of 24 sites, fell at six, by up to 0.3 eV (about 25% of r²SCAN's gap), and rose at one, by 0.4. A site then also starts from the whole cell's other minima, which lowered about one in eight, by a median of 0.3 eV and up to 1.2. Others may be missed by as much. In cells eight times as large, 20 forms with two electrons trapped beside one H were relaxed again too. Five of the nine whose filled level lay over r²SCAN's conduction edge or within 0.3 eV of it gave them to the band, but none of 11 deeper ones. With their electrons kept, their levels moved by 0.05 eV (root mean square; 3% of r²SCAN's gap). With the hydroxyl, 13 r²SCAN levels differed in VASP by 0.02 eV (2% of the gap), and 11 lay on average 0.57 eV over the RPA's, HSE06's 0.36 over, DD-PBE0's 0.04 under and HISS's 0.06 over (19, 12, 1 and 2% of G₀W₀'s gap). The correction for images puts its whole charge at the H, which by a model of two point charges lowers its level by about 0.02 eV.", "lab_check": "We found no measured thermodynamic level or formation energy of this defect in an amorphous film, so those and their trends with composition are unchecked. r²SCAN and HSE06 make H a shallow donor in crystalline ZnO, In₂O₃ and β-Ga₂O₃, as H or muonium is observed to be, while DD-PBE0 and HISS put its (+1/−1) level 0.3 eV under β-Ga₂O₃'s conduction edge. In dense amorphous InGaZnO₄ each method makes the lowest H⁺ stabler than the lowest H⁻ up to the conduction edge, in all eight cells, and in HSE06 no neutral atom was stable at any of 58 sites, as measured carriers and muons imply. A hydroxyl beside two trapped electrons, which was searched after that check, is stabler than the cell's lowest H⁺ at the edge in one of them in DD-PBE0 and HISS, and in none in r²SCAN or HSE06. With no bar set, H⁻'s filled level there (at the 50 or so sites where it stood out from the valence band) was on average 27% shallower in HSE06 than a measured state that grows with H but may be OH's, and 3 to 6% deeper in HISS and DD-PBE0. Five of hydrogen's harmonic wavenumbers in crystalline ZnO and In₂O₃ were 5.3% from measured ones in r²SCAN (root mean square, with the stretches' anharmonicity taken out), which just misses our bar of 5%. HSE06's gap of amorphous InGaZnO₄ is 21% under measured ones, and DD-PBE0's and HISS's are 8 to 9% over.", "cell": {"name": "cell 4", "atoms": "In24 Ga24 Zn24 O96", "side_Å": 13.16, "film's_density_g/cm³": 5.53, "defects_per_cm³": "4e+20"}, "table_in_r²SCAN": {"columns": "the O and its metals; and at its lowest minimum, H's distances to that O and to the next in Å, the furthest move of an atom of the film in Å, and the energy. Energies are in eV, over the table's lowest.", "rows": ["72 In3 0.975 2.17 0.2 0.65", "73 InGaZn 0.981 2.11 0.7 0.90", "74 In3Zn 0.972 2.42 1.0 0.64", "75 InGaZn2 0.970 2.15 0.7 1.09", "76 In3 0.968 2.42 0.6 0.31", "77 InGaZn 0.978 1.81 0.9 0.85", "78 GaZn3 1.000 1.72 0.7 0.96", "79 In4 0.971 2.34 0.8 0.89", "80 GaZn2 1.038 1.51 0.5 0.35", "81 In2Zn 0.977 2.15 0.4 0.86", "82 In2Ga2 0.972 1.96 1.1 0.98", "83 GaZn2 0.990 1.72 1.5 0.46", "84 InGaZn2 0.976 1.76 0.6 1.29", "85 In2Ga 0.980 1.92 1.7 0.67", "86 InGaZn 0.996 1.88 0.3 1.26", "87 In2Zn2 1.011 1.64 0.8 0.97", "88 Ga2Zn 0.999 1.82 0.6 1.46", "89 InGaZn 1.030 1.61 0.5 0.38", "90 GaZn3 0.971 2.01 0.9 1.05", "91 In2Zn 0.970 2.47 0.5 0.63", "92 In3Ga 0.987 1.92 0.5 0.84", "93 In3 1.004 1.73 0.3 0.48", "94 InZn2 0.969 2.76 0.5 0.88", "95 Ga2Zn 0.975 2.14 0.7 0.79", "96 InGaZn 1.025 1.68 1.5 0.81", "97 Ga2Zn2 0.988 1.67 1.4 0.84", "98 Zn5 0.969 2.45 0.8 1.13", "99 InGa2 1.005 1.64 0.6 0.85", "101 InGaZn 0.971 2.37 0.8 0.82", "102 InGaZn2 1.008 1.73 0.8 0.78", "103 InGa2 0.979 2.17 0.5 0.89", "104 GaZn2 0.991 1.67 1.1 0.95", "105 Ga2Zn 0.986 1.93 1.6 0.45", "106 InGaZn 0.985 1.91 0.7 0.71", "107 Ga3 0.975 2.24 0.5 1.32", "108 In2Ga 0.975 2.20 0.7 0.99", "109 InGa2 0.979 2.48 0.4 1.79", "110 In2Ga 0.984 1.94 1.0 0.57", "111 InGa2 0.981 2.26 0.3 1.29", "112 InGaZn2 0.990 1.94 1.3 1.54", "113 InGa 1.036 1.52 1.7 0.00", "114 InGa2Zn 1.020 1.56 0.6 0.66", "115 In2Ga 0.973 2.14 0.3 0.59", "116 In2Ga 1.002 1.74 1.1 0.77", "117 In2Zn2 0.996 1.77 0.8 1.00", "118 Ga2Zn 1.028 1.60 0.4 0.93", "119 GaZn2 1.040 1.52 1.4 0.44", "120 In2Ga 0.994 1.74 0.4 0.64", "121 InGaZn 1.018 1.59 0.4 0.30", "123 In2Ga 0.974 2.45 0.3 1.61", "124 In2GaZn 0.982 1.91 1.1 1.47", "125 Ga2Zn 0.972 2.73 0.9 0.93", "126 In2GaZn 1.063 1.42 0.7 1.53", "127 Ga2Zn 0.972 2.65 0.5 1.37", "128 InGa2 0.986 1.90 0.3 1.45", "129 Ga2Zn 0.993 1.82 0.4 1.09", "130 In2GaZn 0.996 1.70 0.7 0.83", "131 In4 1.023 1.58 0.8 0.99", "132 InGaZn2 0.971 2.26 1.3 0.55", "133 InGa2 1.009 1.75 0.5 1.24", "134 InGaZn 0.985 2.27 0.5 1.48", "135 InGa2 1.005 1.64 1.2 0.78", "136 Ga2Zn 0.983 2.24 0.4 1.53", "137 InGaZn2 0.972 2.25 1.1 1.30", "138 In2GaZn 0.972 2.51 0.8 1.56", "139 In2Zn2 1.026 1.55 1.4 0.15", "140 InGaZn 0.968 2.58 0.4 0.70", "141 InGaZn 0.976 2.24 0.6 0.71", "142 In3 0.995 1.63 1.0 0.28", "143 InGaZn2 0.974 2.09 0.9 1.29", "144 In2Ga 1.003 1.72 0.9 0.80", "145 InGaZn 1.004 1.67 0.5 0.87", "146 In3Zn 0.985 1.82 0.5 1.36", "147 InGaZn 0.990 1.79 0.9 0.73", "148 InGaZn2 0.979 1.77 1.3 0.22", "149 In2GaZn 1.088 1.41 1.0 0.98", "150 In2Zn3 0.976 2.03 1.7 0.58", "151 InGa2 0.983 2.36 0.5 2.06", "152 InZn3 0.974 2.43 1.1 0.84", "153 InGaZn 0.995 1.83 0.4 0.46", "154 In3Zn 0.977 2.23 1.4 1.01", "155 InGaZn 1.005 1.61 1.2 0.33", "156 In2Zn2 0.985 1.90 0.7 1.23", "157 Ga2Zn 0.970 2.42 0.7 0.46", "158 InZn3 0.995 1.81 1.2 1.24", "159 InGa2 0.988 1.89 0.9 0.82", "160 In3 0.973 2.00 0.8 0.41", "161 Ga2Zn 0.998 1.67 1.4 0.60", "162 InGaZn2 0.982 2.01 0.8 1.18", "163 In2Ga 0.994 1.80 1.1 1.17", "164 In2Zn 0.970 2.65 0.4 0.87", "165 In2Zn 0.969 2.65 0.3 0.85", "166 In2GaZn 0.967 2.14 0.5 1.79", "167 In2Ga 0.973 2.38 0.2 1.26"], "mean_eV": 0.91, "standard_deviation_eV": 0.4, "mean_by_metals_eV": {"In3": "0.43 at 5 sites", "GaZn2": "0.55 at 4 sites", "InGaZn": "0.75 at 15 sites", "In2Zn": "0.80 at 4 sites", "In2Zn2": "0.84 at 4 sites", "In2Ga": "0.91 at 10 sites", "Ga2Zn": "0.96 at 10 sites", "In3Zn": "1.00 at 3 sites", "InGaZn2": "1.03 at 9 sites", "InGa2": "1.24 at 9 sites", "In2GaZn": "1.36 at 6 sites"}}, "O_on_which_no_minimum_was_kept": {"In2GaZn": 1, "InGa2": 1}, "cell's_gap_eV": {"r²SCAN": 1.46, "HSE06": 2.6, "DD-PBE0": 3.71, "HISS": 3.5, "HSE06, relaxed": 2.68}, "lowest_at_charge_+1": [{"site": "O 113 (InGa)", "its_metals_in_the_perfect_film_(and_how_many_O_each_has)": "Ga at 1.80 Å (4 O), In at 2.01 Å (5 O)", "hydrogen_is": "a hydroxyl", "hydrogen": [{"nearest_O_Å": 1.034, "next_O_Å": 1.52, "between_those_O_Å": 2.55, "nearest_O's_metals": "Ga at 1.88 Å (4 O), In at 2.10 Å (5 O)", "Bader_charge_e": 0.63}], "H's_wavenumbers_cm⁻¹": [2405, 1418, 1002], "film's_change": {"furthest_move": "In by 1.69 Å", "move_over_0.5_Å": "3 In, 9 O, 2 Ga and 2 Zn", "bonds_broken": "4 In–O, 1 Ga–O and 4 Zn–O", "bonds_made": "4 In–O, 1 Ga–O and 3 Zn–O"}, "atoms_within_3.5_Å_xyz": "H 0.00 0.00 0.00; O 1.00 0.17 0.22; O -1.49 -0.02 -0.33; Ga 1.07 1.09 1.86; Zn -1.87 0.34 1.51; In 1.68 0.50 -1.74; Zn -1.69 1.33 -1.67; O -0.65 1.74 2.06; O -0.08 0.91 -2.80; O 1.22 -1.58 -2.24; O -1.65 -1.49 2.32; In -0.16 -2.99 -1.49; In -3.00 -1.33 -1.15", "formation_energy_eV": {"r²SCAN": -1.26}, "notes": ["Here or in a minimum beside it the film itself has relaxed for good, for which 0.34 eV, from the search, was added to every method's energy."]}, {"site": "O 113 (InGa)", "its_metals_in_the_perfect_film_(and_how_many_O_each_has)": "Ga at 1.80 Å (4 O), In at 2.01 Å (5 O)", "hydrogen_is": "a hydroxyl", "hydrogen": [{"nearest_O_Å": 0.986, "next_O_Å": 1.89, "between_those_O_Å": 2.82, "nearest_O's_metals": "Ga at 1.88 Å (4 O), In at 2.10 Å (5 O)", "Bader_charge_e": 0.63}], "H's_wavenumbers_cm⁻¹": [3337, 1084, 737], "film's_change": {"furthest_move": "O by 0.35 Å"}, "atoms_within_3.5_Å_xyz": "H 0.00 0.00 0.00; O -0.86 0.49 0.00; O 1.12 -1.52 0.00; Ga -1.15 1.64 1.46; In -1.58 0.93 -1.92; In -0.35 -2.65 0.99; O 2.31 0.26 1.93; Ga 2.68 -1.26 1.00; O -1.31 0.50 2.86; O 0.32 2.59 1.82; O 0.18 1.64 -2.78; Zn 1.63 -2.28 -1.81; Zn 2.25 2.09 1.38; O -1.89 -2.86 -0.57; O -1.50 -0.84 -3.03", "formation_energy_eV": {"r²SCAN": -1.18, "HSE06": -1.02, "DD-PBE0": -0.59, "HISS": -0.75, "HSE06, relaxed": -0.98}}, {"site": "O 148 (InGaZn2)", "its_metals_in_the_perfect_film_(and_how_many_O_each_has)": "Ga at 1.94 Å (5 O), Zn at 2.02 Å (4 O), In at 2.11 Å (5 O), Zn at 2.27 Å (5 O)", "hydrogen_is": "a hydroxyl", "hydrogen": [{"nearest_O_Å": 0.979, "next_O_Å": 1.77, "between_those_O_Å": 2.71, "nearest_O's_metals": "Zn at 1.96 Å (4 O), In at 2.05 Å (5 O)", "Bader_charge_e": 0.62}], "H's_wavenumbers_cm⁻¹": [3415, 1034, 802], "film's_change": {"furthest_move": "Zn by 1.28 Å", "move_over_0.5_Å": "2 Zn, 9 O, 1 In and 1 Ga", "bonds_broken": "1 In–O, 1 Ga–O and 5 Zn–O", "bonds_made": "1 Zn–O"}, "atoms_within_3.5_Å_xyz": "H 0.00 0.00 0.00; O 0.62 -0.76 -0.02; O -0.67 1.58 0.45; Zn 1.34 -1.18 1.76; In 2.17 -0.57 -1.36; O -1.58 0.41 -2.12; Ga 0.73 2.08 1.58; Zn -2.50 -0.68 -0.85; O -1.79 -2.07 0.24; Zn -1.13 2.15 -1.37; O 1.96 0.73 2.09; O 1.12 -0.91 -3.15; Zn -1.53 -2.32 2.08; In -2.38 2.00 1.57", "formation_energy_eV": {"r²SCAN": -1.04, "HSE06": -0.98, "DD-PBE0": -0.56, "HISS": -0.78, "HSE06, relaxed": -0.95}, "notes": ["The fit picked this site."]}], "lowest_H⁻_at_charge_−1,_from_163_starts": [{"hydrogen_is": "H on metal", "hydrogen": [{"nearest_O_Å": 2.59, "its_metals": "In at 1.87 Å (5 O), In at 2.16 Å (5 O)", "Bader_charge_e": -0.46}], "H's_wavenumbers_cm⁻¹": [1316, 856, 610], "film's_change": {"furthest_move": "O by 1.14 Å", "move_over_0.5_Å": "1 O and 1 Ga", "bonds_broken": "1 Zn–O", "bonds_made": "1 Ga–O"}, "atoms_within_3.5_Å_xyz": "H 0.00 0.00 0.00; In 1.80 -0.25 -0.44; In -0.44 1.85 1.03; O 1.77 1.87 0.33; O -0.64 2.58 -0.94; O 2.32 -1.13 1.39; O -0.01 0.91 2.86; O -2.49 1.36 1.16; O 1.74 -2.04 -1.57; O 1.62 0.92 -2.60; Zn 1.28 2.55 -1.47; O -1.39 -2.13 -2.06", "formation_energy_eV": {"r²SCAN": 0.57, "HSE06": 0.44, "DD-PBE0": -0.03, "HISS": 0.08, "HSE06, relaxed": 0.41}}, {"hydrogen_is": "H on metal", "hydrogen": [{"nearest_O_Å": 2.519, "its_metals": "Ga at 1.71 Å (4 O), In at 2.00 Å (5 O)", "Bader_charge_e": -0.47}], "H's_wavenumbers_cm⁻¹": [1392, 1118, 675], "film's_change": {"furthest_move": "Zn by 1.08 Å", "move_over_0.5_Å": "1 Zn and 1 O", "bonds_broken": "1 Zn–O", "bonds_made": "1 Zn–O"}, "atoms_within_3.5_Å_xyz": "H 0.00 0.00 0.00; Ga 0.94 1.13 -0.86; In -0.99 1.11 1.34; O 0.78 2.26 0.79; O -0.46 1.57 -2.07; O 2.41 0.07 -1.27; O -2.34 -0.40 1.70; O 2.29 -2.16 0.42; O -2.17 2.45 0.15; O -2.68 -1.32 -1.47; O -0.39 0.51 3.30; Ga 2.71 -1.74 -1.35", "formation_energy_eV": {"r²SCAN": 0.69, "HSE06": 0.59, "DD-PBE0": 0.16, "HISS": 0.43, "HSE06, relaxed": 0.54}}], "level_(+1/−1)_with_H⁻_alone_at_−1,_from_the_conduction_edge_eV": {"r²SCAN": 0.91, "HSE06": 0.73, "DD-PBE0": 0.28, "HISS": 0.43, "HSE06, relaxed": 0.7}, "methods_agree_on_its_sign": true, "lowest_hydroxyls_beside_two_trapped_electrons_at_charge_−1,_from_380_starts": [{"hydrogen_is": "a hydroxyl", "hydrogen": [{"nearest_O_Å": 0.975, "next_O_Å": 2.0, "between_those_O_Å": 2.91, "nearest_O's_metals": "Ga at 1.98 Å (5 O), In at 2.21 Å (4 O)", "Bader_charge_e": 0.6}], "trapped_electrons": {"of_the_highest_filled_level": "In with 4 O has 20% (and gains 0.57 e), In with 4 O has 18% (and gains 0.50 e)", "closest_of_those_metals": "In–In at 2.88 Å, against 3.56 in the perfect film"}, "H's_wavenumbers_cm⁻¹": [3550, 908, 849], "film's_change": {"furthest_move": "O by 2.80 Å", "move_over_0.5_Å": "1 O, 1 Zn and 1 In", "bonds_broken": "2 In–O and 1 Zn–O", "bonds_made": "1 Ga–O and 1 Zn–O"}, "atoms_within_3.5_Å_xyz": "H 0.00 0.00 0.00; O 0.65 0.30 0.66; O -1.84 -0.51 -0.61; Ga 1.68 1.87 0.04; In -0.56 1.51 2.07; O 0.30 2.38 -1.17; Ga -1.63 -2.33 -0.22; O -0.31 -2.86 1.08; In -2.95 0.18 1.15; O -0.36 -2.70 -1.67; In -2.14 0.39 -2.44; O -0.23 0.28 -3.31; O 3.22 0.90 -0.33; O 1.33 2.61 1.76", "formation_energy_eV": {"r²SCAN": -0.42, "HSE06": -0.61, "DD-PBE0": -0.98, "HISS": -0.6, "HSE06, relaxed": -0.66}, "notes": ["The film doesn't go back once this form is undone, but in r²SCAN stays 0.84 eV over where it began, which could hide a gain of its own."]}], "that_level_with_the_lower_of_H⁻_and_a_hydroxyl_beside_two_trapped_electrons_eV": {"r²SCAN": 0.42, "HSE06": 0.21, "DD-PBE0": -0.2, "HISS": 0.09, "HSE06, relaxed": 0.16}, "methods_agree_on_that_one's_sign": false, "notes": ["In the search, the defect was undone at 49 minima of charge +1, and gains of up to 0.34 eV were added back at 24 of all 324.", "Of the minima that the fit picked, 1 was converged and kept."], "run_times": ["rough r²SCAN relaxations of a search, in our DFT code, 55 runs (168 to 169 atoms): 70 to 648 s each on 8 vCPUs (AMD EPYC, Intel Xeon).", "r²SCAN single points at the search's sites, with the search for lower states, in our DFT code, 4 runs (169 atoms): 88 to 118 s each on one H200.", "rough r²SCAN relaxations of a search, in our DFT code, 21 runs (169 atoms): 28 to 73 s each on one H200.", "r²SCAN relaxation and single point, in our DFT code, 9 runs (169 atoms): 13 to 21 s each on one H200.", "single points in HSE06, DD-PBE0, HISS, with the search for lower states, in our DFT code, 22 runs (168 to 169 atoms): 38 to 63 s each on one H200.", "HSE06 relaxation and single point, in our DFT code, 10 runs (168 to 169 atoms): 23 to 39 s each on one H200.", "r²SCAN relaxation and single point, in our DFT code, 4 runs (168 to 169 atoms): 176 to 668 s each on 8 vCPUs (AMD EPYC, Intel Xeon).", "single points in r²SCAN, HSE06, DD-PBE0, HISS, with the search for lower states, in our DFT code (168 atoms): 142 s on one H200.", "single points in HSE06, with the search for lower states, in our DFT code (168 atoms): 42 s on one H200.", "the whole cell's rough r²SCAN force constants, by finite differences, in our DFT code, 19 runs (169 atoms): 122 to 154 s each on one H200.", "r²SCAN saddle search and single point, in our DFT code, 12 runs (169 atoms): 13 to 25 s each on one H200.", "HSE06 saddle search and single point, in our DFT code, 12 runs (169 atoms): 28 to 41 s each on one H200.", "the molecule H₂ in each method, in our DFT code (2 atoms): 53 s on one H200.", "r²SCAN saddle search and single point, in our DFT code, 5 runs (169 atoms): 271 to 460 s each on 8 vCPUs (Intel Xeon).", "single points in HSE06, DD-PBE0, HISS, with the search for lower states, in our DFT code, 7 runs (169 atoms): 39 to 60 s each on one H100.", "HSE06 saddle search and single point, in our DFT code, 5 runs (169 atoms): 29 to 38 s each on one H100.", "the whole cell's rough r²SCAN force constants, by finite differences, in our DFT code, 6 runs (169 atoms): 136 to 205 s each on one H100.", "HSE06 relaxation and single point, in our DFT code, 2 runs (169 atoms): 28 to 33 s each on one H100.", "r²SCAN force constants by finite differences, in our DFT code, 9 runs (169 atoms): 11 to 23 s each on one H200.", "r²SCAN force constants by finite differences, in our DFT code, 2 runs (169 atoms): 659 to 876 s each on 8 vCPUs (Intel Xeon).", "rough r²SCAN relaxations of a search, in our DFT code, 101 runs (168 to 169 atoms): 155 to 3,298 s each on 4 vCPUs (AMD EPYC, Intel Xeon)."]}